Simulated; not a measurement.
{"formula": "MgCdSeS", "space_group": "P3m1", "property": "Raman spectrum", "method": {"name": "harmonic modes at Γ, from force constants by displacements in r²SCAN+rVV10, and Born charges and Raman tensors by perturbation theory in r²SCAN, with Placzek's formula for a powder's areas at 532 nm and 300 K, off resonance", "program": "The DFT code, with our own scripts for the modes, their symmetries and their areas", "known_error": "In our tests on 40 insulators, half of 110 measured Raman lines were met within 1.4%, and nine in ten within 7%; the line of largest area was the one that is measured strongest in 8 of 10 crystals (whose spectra we took from memory), and no efficiency was set against a measured one."}, "notes": ["Strongest means of largest area. Widths aren't calculated, and a narrow line may stand taller.", "Only a few kinds of bond are examined in naming a mode's motion, so it may also stretch others.", "Stability away from Γ wasn't calculated.", "The remaining notes are on the crystal's structure and ground state.", "The gap in r²SCAN+rVV10 is typically 20 to 30% too narrow, by our tests."], "caution": "Some of these results are doubtful; see the notes after them.", "values": {"lines_allowed_by_symmetry": 6, "strongest_line_cm-1": 56, "strongest_line_percent_of_area": 62, "strongest_line_efficiency_1e-9_per_cm_per_sr": 280, "total_efficiency_1e-9_per_cm_per_sr": 450, "lines": [{"frequency_cm-1": 56, "symmetry": "E", "area_percent_of_strongest": 100, "kinetic_energy_and_motion": "S 42%, Mg 34%, Cd 17%"}, {"frequency_cm-1": 161, "symmetry": "A1", "area_percent_of_strongest": 26, "kinetic_energy_and_motion": "Se 49%, Cd 46%"}, {"frequency_cm-1": 179, "symmetry": "E", "area_percent_of_strongest": 9, "kinetic_energy_and_motion": "Se 62%, Cd 38%"}, {"frequency_cm-1": 263, "symmetry": "A1", "area_percent_of_strongest": 12, "kinetic_energy_and_motion": "S 69%; stretches Cd–S"}, {"frequency_cm-1": 275, "symmetry": "A1", "area_percent_of_strongest": 12, "kinetic_energy_and_motion": "Mg 76%, S 18%"}, {"frequency_cm-1": 315, "symmetry": "E", "area_percent_of_strongest": 2, "kinetic_energy_and_motion": "Mg 56%, S 44%; stretches Mg–S"}], "optical_modes_by_where_symmetry_allows_them": {"Raman and infrared": "3A1 + 3E"}, "mean_electronic_permittivity": 4.89}, "structure": {"cell": {"a": 4.158, "c": 6.79}, "sites": [["Mg", "1a", 0, 0, 0], ["Cd", "1b", "1/3", "2/3", 0.4708], ["Se", "1a", 0, 0, 0.6208], ["S", "1b", "1/3", "2/3", 0.0972]], "relaxed_in": "r²SCAN+rVV10", "starting_structure": "a calculated one from the Open Quantum Materials Database"}, "ground_state": {"method": "r²SCAN+rVV10", "program": "dft", "energy_above_hull_meV_per_atom": 64, "magnetic_order": "none"}, "notes_on_the_results": {"notes": ["With a least direct gap of only 1.95 eV in r²SCAN+rVV10, the Raman strengths are rough, and in our test a gap of 1.2 eV gave ZnO the wrong strongest line. They grow fast as a gap narrows, so any error in the gap shows in them, and a laser of 2.33 eV that is near the real gap, or above it, gives other strengths, by resonance.", "Polar modes are given at their transverse frequencies, with only the Raman area that is scattered within about 15 cm⁻¹ of those. Their longitudinal and oblique waves scatter at other frequencies, up to 357 cm⁻¹, and are left out of the lines, the total and the shares."]}, "run_times": {"this_property": ["r²SCAN+rVV10 finite-difference Γ-point phonons with their ground state (4 atoms, 196 k-points): 20 s on 16 vCPUs (AMD EPYC).", "r²SCAN DFPT permittivity and Born charges with their ground state (4 atoms, 196 k-points, further k-points of its own for the field's response): 44 s on 4 vCPUs (Intel Xeon 6975P-C).", "r²SCAN DFPT Raman tensors and χ⁽²⁾ with their ground state (4 atoms, 144 k-points, 486-point k-mesh for the density and further k-points of its own for the field's response): 83 s on 16 vCPUs (AMD EPYC).", "Together these used 30 vCPU-minutes."]}}